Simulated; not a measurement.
{"formula": "NaIO3", "space_group": "Pnma", "property": "large polarons", "method": {"name": "r²SCAN, by Fröhlich's model and Feynman's solution of it, from the band masses, the Born charges and the vibrations at Γ", "program": "dft", "known_error": "In our tests on six simple semiconductors and halides, the electrons' coupling lay within 20% of the value that follows from measurements in five (listed by Devreese, arXiv:cond-mat/0004497) and was half of it in CuCl (whose measured phonon we took from memory), and holes, edges of d or f bands and compounds of Pb, Bi or Po weren't tested."}, "notes": ["Spin–orbit coupling is left out. Where an edge is made of the levels of I, other than s levels, it can change that carrier's mass severalfold, and the other values change with the mass.", "Masses are in electron masses, at the polar phonons' energy from each band edge, and α is the Fröhlich coupling. The model leaves out short-range forces, which can trap a carrier whatever its α.", "Here k is in the reciprocal vectors of the cell that is given.", "The remaining notes are on the crystal's structure and ground state.", "The gap in r²SCAN is typically 20 to 30% too narrow, by our tests."], "caution": "Some of these results are doubtful; see the notes after them.", "structure": {"cell": {"a": 6.4, "b": 8.066, "c": 5.726}, "sites": [["Na", "4a", 0, 0, 0], ["I", "4c", 0.0108, 0.25, 0.4887], ["O", "4c", 0.0938, 0.25, 0.7904], ["O", "8d", 0.1654, 0.0823, 0.3643]], "relaxed_in": "r²SCAN", "starting_structure": "a measured one from the Crystallography Open Database"}, "values": {"electron_frohlich_coupling": 5.28, "electron_polaron_binding_meV": 190, "electron_polaron_mass_m_e": null, "hole_frohlich_coupling": 6.74, "hole_polaron_binding_meV": null, "hole_polaron_mass_m_e": null, "mean_longitudinal_polar_phonon_meV": 33}, "ground_state": {"method": "r²SCAN", "program": "dft", "energy_above_hull_meV_per_atom": 0, "magnetic_order": "none"}, "notes_on_the_results": {"notes": ["ε∞ is 3.21 and ε₀ is 11.6, and 1/ε∞ − 1/ε₀, as a mean over directions, is 0.208. The longitudinal polar modes that screen most lie between 11 and 101 meV. One mean stands for them only roughly.", "Electrons, at the zone-boundary point k = (0, 0.5, 0.5): the conductivity mass is 1.3, and α uses ⟨√m⟩² = 1.4, over 2 bands. Summed over the polar modes, α is 5.28, and with a mean phonon of 33 meV the length √(ħ/2mω) is 9.0 Å. The polaron is bound by 190 meV, and its mass is 9.8. With the band's anisotropy, the coupling is taken to add to the polaron's mass as α = 6.13 would in a round band. The bands' mixing, which is left out, would make the polaron heavier. By direction and band, the masses run from about 0.74 to 2.7 or more, so one mass stands for them only roughly. The polaron's mass counts as no value, since at so strong a coupling it rises steeply with any error in α, and the carrier may trap itself.", "Holes, at the zone-boundary point k = (0, 0.5, 0): the conductivity mass is 2.1, and α uses ⟨√m⟩² = 2.1, over 2 bands. Summed over the polar modes, α is 6.74, and with a mean phonon of 32 meV the length √(ħ/2mω) is 7.5 Å. The polaron is bound by 251 meV, and its mass is 29. The bands' mixing, which is left out, would make the polaron heavier. By direction and band, the masses run from about 1.3 to 4.7 or more, so one mass stands for them only roughly. The polaron's binding and mass count as no value, since so strongly coupled a carrier may well trap itself and hop, which a large polaron's model doesn't describe."]}, "run_times": {"this_property": ["r²SCAN DFPT Γ-point phonons, permittivity and Born charges with their ground state (20 atoms, 36 k-points, further k-points of its own for the field's response): 40 s on 16 vCPUs (AMD EPYC).", "r²SCAN single point with band energies, 2 runs (20 atoms, 36 k-points, bands at 56 k-points): 8 to 9 s each on 16 vCPUs.", "Together these used 15 vCPU-minutes."]}}